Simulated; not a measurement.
{"material": "amorphous SiO₂/largely crystalline HfO₂ with an oxide layer of 75% Zr and 25% Sr", "family": "dipole layers between amorphous silica and largely crystalline hafnia", "design": {"dopant": "Sr", "codopant": "Zr", "share": 75}, "added_cations_1e14_per_cm2": {"Sr": 1.81, "Zr": 5.44}, "method": "Learned potentials made this structure. NEP89 quenched the two films, and PET-MAD relaxed them, and then, with every mass set to 25 u, melted the middle of the stack at 5000 K, held it at 3200 K for 4.5 ps, cooled it to 1400 K in 9 ps and then to 100 K, and relaxed it. r²SCAN at 500 eV (PAW, Γ point, dipole correction) then relaxed it for up to 12 steps, towards 0.12 eV/Å. Atoms tagged 0 stayed where the potentials put them, and those tagged 2 moved as one body. The undoped stacks' and crystalline oxides' values were calculated beforehand in the DFT code, with the same PAW files. A threshold shift is the vacuum step of a blank, which is the same stack with a layer of HfO₂, less this stack's.", "check_against_measurements": "This method missed its check: for six elements, differences between mean shifts were 0.32 V off, where 0.25 was allowed and predicting no change gives 0.44. That supports a large change's direction, and not its size. The other quantities are unchecked. Measured with Sr alone, in other stacks: the most negative of five caps of unknown dose (Kirsch et al., Applied Physics Letters, 2008), whose shifts were 0.25 to 0.6 V in size (Sivasubramani et al., VLSI Symposium 2007). No measured shift was compared for Zr.", "limits": "There is no silicon channel, gate metal or fixed charge, and the layer was put at the interface by hand. The potentials have no explicit long-range electrostatics. PET-MAD's energies favour large dipoles more than r²SCAN's do, so it probably exaggerates differences between layers. The slab's free faces can set its gap. The melt's height is fixed by an assumed volume for each oxide, which the added thickness mostly repeats.", "note": "This is one small glass. Its step scatters from glass to glass by 0.6 to 1.2 V, depending on the layer, so only the mean of many is a prediction. A state's shares are as the DFT code divides it among the atoms, and another division would give other shares.", "zero_of_the_shifts": "The blank only adds HfO₂ to HfO₂, which should shift nothing, yet its vacuum step lies 0.26 ± 0.05 V from that of the stack with no layer, for an unknown cause. So the zero of these shifts is unsure by about that much, and those from the blank were mostly more negative than the measured ones.", "threshold_shift_of_all_cells_V": {"mean": -0.429, "standard_error": 0.064, "cells": 127, "mean_from_the_stack_with_no_layer": -0.161}, "r2SCAN": {"vacuum_step_hafnia_less_silica_eV": -1.146, "slab_gap_eV": 4.377, "highest_filled_state_shares": {"Si": 0.01, "O": 0.95, "Hf": 0.01, "Zr": 0.02, "Sr": 0.01}, "lowest_empty_state_shares": {"Si": 0.01, "O": 0.36, "Hf": 0.29, "Zr": 0.35, "Sr": 0.0}, "threshold_shift_V": -0.121, "largest_force_left_eV_per_angstrom": 0.09, "dopants": {"Sr": {"effective_coordination_number": 5.9, "oxygen_bond_angstrom": 2.574, "share_of_its_oxygens_on_Si": 0.69, "share_of_its_oxygens_on_Hf": 0.31}, "Zr": {"effective_coordination_number": 4.88, "oxygen_bond_angstrom": 2.068, "share_of_its_oxygens_on_Si": 0.54, "share_of_its_oxygens_on_Hf": 0.42}}, "Si_O_Si_bridges": 40, "oxygens_on_one_Si": 16, "O_O_bonds": 0}, "structure_from_the_learned_potentials": {"cell_angstrom": [10.5, 10.5, 29.0], "elements": "Si O Si O O O O O O Si O O Si O O O Si O O O Si O O O Si O O O O O Si O Si Si Si Si Si Si O O O O O Si Si O O O Si O O Si O Si Si O O Si O Si O O O O Si O O O O O Si O O O O Hf O O O O Hf O O Hf O Hf Hf O O O O O Hf O Hf O Hf O Hf Hf Hf O Hf O Hf O Hf O Hf O O Hf O O Hf O Hf O O O O O O Hf Hf Hf Hf O O O O Hf O O O O O O O O O Hf O O O O Zr Zr O Zr O Zr O O O O O Sr Sr O O O Zr O Zr O", "tags": "1101011001111011100000001111101011110001110010010010100110011011100100011222211212221212111121121112121222112221121122111211122112222222111122121111111111111111111111", "positions_angstrom": [[8.424, 2.977, 11.52], [10.335, 8.812, 12.057], [9.562, 9.841, 6.406], [0.516, 6.478, 11.224], [8.583, 8.67, 5.798], [7.771, 4.506, 11.484], [1.96, 1.413, 11.91], [3.155, 3.699, 7.961], [9.185, 4.072, 5.701], [3.434, 1.592, 15.067], [3.547, 10.285, 10.233], [1.548, 8.609, 9.959], [7.949, 7.741, 9.508], [2.905, 9.26, 7.694], [4.083, 7.85, 9.731], [5.967, 3.813, 9.685], [3.002, 9.057, 9.341], [1.441, 1.63, 7.397], [7.373, 2.01, 5.881], [2.531, 6.176, 7.411], [7.741, 3.559, 6.332], [5.068, 5.57, 7.691], [2.299, 7.861, 5.471], [6.284, 1.317, 8.152], [3.615, 7.447, 13.57], [1.414, 2.843, 9.701], [9.541, 7.977, 9.612], [8.24, 5.612, 15.749], [8.175, 0.137, 12.394], [8.574, 0.166, 7.423], [7.157, 9.391, 12.101], [7.752, 3.458, 7.988], [4.1, 6.56, 10.702], [6.875, 2.593, 9.028], [8.457, 1.207, 13.605], [9.592, 8.422, 13.47], [7.122, 0.737, 6.896], [2.515, 6.272, 5.794], [0.587, 4.054, 7.417], [5.104, 7.236, 14.034], [7.784, 0.737, 15.017], [3.416, 5.399, 9.833], [2.121, 0.061, 5.493], [1.067, 1.28, 5.828], [6.696, 5.097, 10.394], [4.037, 5.784, 5.317], [10.129, 0.573, 5.494], [3.267, 6.745, 12.083], [3.575, 5.255, 8.245], [0.416, 9.106, 6.918], [7.774, 2.119, 10.286], [7.108, 8.424, 6.497], [7.922, 8.312, 13.178], [5.492, 5.781, 6.13], [1.964, 9.177, 6.368], [7.269, 8.679, 10.642], [5.638, 9.75, 12.434], [1.657, 3.068, 8.133], [7.347, 8.009, 8.057], [1.185, 2.724, 11.303], [7.603, 6.155, 9.614], [6.373, 9.893, 6.338], [2.34, 0.379, 15.276], [1.742, 4.023, 12.091], [0.253, 7.974, 10.697], [0.985, 2.749, 5.119], [1.237, 5.369, 5.245], [10.001, 1.561, 13.828], [6.233, 7.219, 5.864], [6.572, 4.59, 5.804], [0.334, 4.105, 5.816], [5.572, 5.992, 11.173], [3.803, 4.234, 19.46], [2.277, 8.12, 22.061], [0.514, 3.187, 23.876], [4.026, 7.006, 22.347], [5.771, 5.6, 21.862], [0.572, 9.453, 20.03], [3.835, 9.451, 19.724], [7.53, 0.38, 23.813], [5.73, 10.461, 19.766], [4.022, 3.191, 23.874], [0.52, 0.378, 23.818], [4.02, 1.756, 22.349], [0.357, 1.498, 20.073], [0.526, 7.004, 22.354], [9.241, 5.314, 19.728], [7.518, 3.189, 23.872], [5.872, 3.868, 18.188], [9.35, 6.623, 18.152], [10.012, 9.421, 14.688], [1.882, 9.485, 17.841], [9.268, 4.339, 23.449], [10.004, 6.904, 13.878], [5.762, 5.353, 19.684], [2.264, 0.343, 21.864], [9.268, 0.038, 19.794], [2.592, 2.926, 14.745], [7.44, 2.721, 18.77], [2.268, 4.338, 23.449], [0.537, 7.969, 18.539], [5.77, 2.871, 22.054], [9.101, 10.317, 16.3], [4.018, 5.63, 23.815], [0.516, 1.753, 22.347], [4.032, 8.439, 23.876], [7.5, 8.025, 18.29], [7.548, 9.381, 19.864], [5.771, 4.34, 23.443], [7.525, 8.439, 23.874], [5.776, 8.123, 22.052], [4.11, 7.938, 18.357], [0.456, 6.717, 20.236], [9.269, 5.599, 21.868], [2.253, 5.436, 19.811], [5.788, 6.696, 18.165], [9.279, 9.592, 23.445], [9.279, 8.121, 22.06], [4.055, 1.436, 20.143], [0.562, 7.638, 16.45], [8.879, 1.249, 18.154], [0.53, 8.436, 23.881], [5.756, 9.17, 18.158], [2.175, 0.227, 19.627], [0.224, 2.61, 18.169], [7.521, 1.755, 22.343], [5.779, 9.588, 23.444], [7.54, 1.413, 20.317], [4.116, 6.714, 20.209], [5.773, 0.346, 21.862], [7.517, 5.632, 23.821], [7.526, 7.006, 22.348], [4.022, 0.38, 23.817], [2.267, 2.867, 22.064], [9.274, 0.346, 21.857], [2.262, 5.595, 21.866], [2.306, 6.804, 18.352], [0.56, 4.008, 16.666], [0.671, 4.246, 19.523], [5.924, 1.326, 18.345], [0.52, 5.628, 23.826], [2.277, 9.589, 23.449], [7.461, 4.191, 20.176], [9.268, 2.874, 22.055], [10.021, 2.852, 11.424], [0.109, 4.557, 14.239], [0.662, 2.718, 14.989], [10.06, 5.798, 15.941], [3.119, 9.028, 13.455], [4.23, 2.513, 18.295], [4.347, 1.158, 13.787], [2.033, 8.94, 15.775], [3.796, 8.382, 16.356], [0.076, 1.397, 16.458], [2.221, 1.862, 18.322], [7.812, 2.569, 12.972], [4.324, 1.788, 16.385], [5.696, 9.618, 15.209], [7.138, 5.96, 13.747], [7.551, 6.696, 20.1], [7.691, 8.855, 16.414], [2.321, 6.818, 14.36], [1.17, 5.716, 12.936], [9.036, 3.833, 18.273], [3.538, 0.125, 12.237], [9.436, 9.258, 18.122]]}, "structure_after_r2SCAN": {"cell_angstrom": [10.5, 10.5, 29.0], "elements": "Si O Si O O O O O O Si O O Si O O O Si O O O Si O O O Si O O O O O Si O Si Si Si Si Si Si O O O O O Si Si O O O Si O O Si O Si Si O O Si O Si O O O O Si O O O O O Si O O O O Hf O O O O Hf O O Hf O Hf Hf O O O O O Hf O Hf O Hf O Hf Hf Hf O Hf O Hf O Hf O Hf O O Hf O O Hf O Hf O O O O O O Hf Hf Hf Hf O O O O Hf O O O O O O O O O Hf O O O O Zr Zr O Zr O Zr O O O O O Sr Sr O O O Zr O Zr O", "tags": "1101011001111011100000001111101011110001110010010010100110011011100100011222211212221212111121121112121222112221121122111211122112222222111122121111111111111111111111", "positions_angstrom": [[8.36, 2.961, 11.538], [10.205, 8.644, 12.055], [9.562, 9.841, 6.406], [0.459, 6.358, 11.132], [8.583, 8.67, 5.798], [7.694, 4.482, 11.519], [1.746, 1.281, 11.878], [3.155, 3.699, 7.961], [9.185, 4.072, 5.701], [3.148, 1.468, 14.908], [3.457, 10.277, 10.199], [1.499, 8.566, 9.984], [7.901, 7.673, 9.499], [2.905, 9.26, 7.694], [4.041, 7.836, 9.708], [5.935, 3.787, 9.679], [2.945, 9.025, 9.331], [1.441, 1.63, 7.397], [7.373, 2.01, 5.881], [2.531, 6.176, 7.411], [7.741, 3.559, 6.332], [5.068, 5.57, 7.691], [2.299, 7.861, 5.471], [6.284, 1.317, 8.152], [3.352, 7.32, 13.569], [1.346, 2.795, 9.674], [9.482, 7.944, 9.598], [7.957, 5.264, 15.599], [7.838, 0.021, 12.279], [8.574, 0.166, 7.423], [6.904, 9.214, 12.062], [7.752, 3.458, 7.988], [4.064, 6.556, 10.694], [6.868, 2.591, 9.021], [8.193, 1.033, 13.503], [9.381, 8.178, 13.394], [7.122, 0.737, 6.896], [2.515, 6.272, 5.794], [0.587, 4.054, 7.417], [4.807, 7.136, 14.141], [7.493, 0.523, 14.891], [3.408, 5.382, 9.826], [2.121, 0.061, 5.493], [1.067, 1.28, 5.828], [6.659, 5.069, 10.392], [4.037, 5.784, 5.317], [10.129, 0.573, 5.494], [3.193, 6.722, 12.031], [3.575, 5.255, 8.245], [0.416, 9.106, 6.918], [7.776, 2.12, 10.266], [7.108, 8.424, 6.497], [7.726, 8.154, 13.102], [5.492, 5.781, 6.13], [1.964, 9.177, 6.368], [7.11, 8.546, 10.6], [5.364, 9.478, 12.401], [1.657, 3.068, 8.133], [7.347, 8.009, 8.057], [1.105, 2.65, 11.265], [7.579, 6.082, 9.574], [6.373, 9.893, 6.338], [1.899, 0.381, 15.005], [1.775, 3.909, 12.021], [0.194, 7.872, 10.674], [0.985, 2.749, 5.119], [1.237, 5.369, 5.245], [9.761, 1.267, 13.688], [6.233, 7.219, 5.864], [6.572, 4.59, 5.804], [0.334, 4.105, 5.816], [5.541, 5.988, 11.162], [3.362, 3.863, 19.274], [1.831, 7.683, 21.886], [0.068, 2.75, 23.701], [3.58, 6.569, 22.172], [5.325, 5.163, 21.686], [0.139, 9.054, 19.88], [3.363, 9.063, 19.452], [7.084, -0.057, 23.637], [5.282, 10.048, 19.592], [3.576, 2.754, 23.699], [0.074, -0.059, 23.643], [3.573, 1.318, 22.174], [-0.095, 1.1, 19.892], [0.08, 6.567, 22.179], [8.82, 4.929, 19.549], [7.071, 2.752, 23.696], [5.447, 3.479, 18.029], [8.967, 6.247, 17.978], [9.796, 9.151, 14.647], [1.259, 9.316, 17.625], [8.822, 3.902, 23.274], [9.729, 6.635, 13.754], [5.342, 4.965, 19.5], [1.818, -0.094, 21.689], [8.822, -0.368, 19.633], [2.394, 2.866, 14.71], [7.007, 2.335, 18.618], [1.821, 3.901, 23.274], [0.102, 7.601, 18.36], [5.323, 2.434, 21.879], [8.702, 10.033, 16.207], [3.572, 5.193, 23.64], [0.069, 1.316, 22.172], [3.586, 8.002, 23.7], [7.094, 7.652, 18.092], [7.102, 8.974, 19.691], [5.324, 3.903, 23.268], [7.079, 8.002, 23.698], [5.33, 7.686, 21.877], [3.721, 7.526, 18.144], [0.024, 6.324, 20.061], [8.822, 5.162, 21.693], [1.826, 5.078, 19.635], [5.374, 6.288, 17.948], [8.832, 9.154, 23.27], [8.833, 7.684, 21.885], [3.614, 1.026, 19.982], [0.23, 7.312, 16.289], [8.425, 0.841, 17.969], [0.084, 7.999, 23.706], [5.352, 8.774, 17.969], [1.716, -0.14, 19.452], [-0.193, 2.253, 18.017], [7.075, 1.318, 22.168], [5.332, 9.151, 23.269], [7.119, 1.002, 20.143], [3.7, 6.319, 20.028], [5.327, -0.09, 21.686], [7.07, 5.195, 23.646], [7.079, 6.569, 22.173], [3.576, -0.057, 23.642], [1.821, 2.43, 21.889], [8.828, -0.091, 21.682], [1.816, 5.158, 21.69], [1.887, 6.484, 18.193], [0.194, 3.643, 16.534], [0.257, 3.876, 19.354], [5.491, 0.928, 18.208], [0.074, 5.191, 23.651], [1.831, 9.152, 23.274], [7.027, 3.794, 20.016], [8.822, 2.436, 21.88], [9.962, 2.89, 11.454], [-0.085, 4.248, 14.101], [0.457, 2.352, 14.88], [9.777, 5.458, 15.756], [2.826, 8.893, 13.489], [3.798, 2.137, 18.16], [4.115, 1.046, 13.663], [1.524, 8.84, 15.643], [3.268, 8.223, 16.271], [-0.306, 1.062, 16.32], [1.804, 1.528, 18.175], [7.671, 2.473, 12.93], [4.008, 1.404, 16.254], [5.274, 9.482, 15.223], [6.761, 5.836, 13.734], [7.116, 6.294, 19.894], [7.288, 8.56, 16.228], [2.046, 6.593, 14.232], [0.961, 5.486, 12.859], [8.615, 3.435, 18.132], [3.293, -0.046, 12.201], [8.981, 8.857, 17.978]]}, "run_times": ["melt and quench of 2 cells with the learned potential PET-MAD, 64 runs (166 atoms): 2,000 to 5,212 s each on 4 vCPUs (AMD EPYC, Intel Xeon).", "r²SCAN relaxation, 128 runs (166 atoms): 101 to 847 s each on 16 vCPUs (AMD EPYC, Intel Xeon).", "HSE06 single point, 4 runs (166 atoms): 490 to 643 s each on 16 vCPUs (AMD EPYC)."]}